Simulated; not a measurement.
{"formula": "RbGd2Ag3Te5", "space_group": "Cmcm", "property": "refractive index and optical absorption", "method": {"name": "r²SCAN+rVV10 by independent particles, moved to HSE06's gap, without excitons, local fields, phonons or spin–orbit coupling", "program": "dft", "known_error": "We have no test on magnets, and in our tests on 54 other crystals with direct gaps over 1.2 eV, it missed the refractive index measured below the gap by 3% on average."}, "notes": ["In a magnet one shift for all transitions is crude, and those within an ion's own shell, which colour many such crystals, are missing. If p, d or f levels of Te form a band edge, spin–orbit coupling mixes them, which can brighten a weak or forbidden transition, though not one that parity forbids, and can shrink the spread between polarisations. r²SCAN+rVV10 misplaces the f levels of Gd, so the transitions from or to them are unreliable.", "The onsets share the error of HSE06's gap. In our tests on 80 compounds of Cu or Ag, HSE06 missed the measured gap by 0.35 eV on average, and was usually too narrow.", "The remaining notes are on the crystal's structure and ground state.", "Without spin–orbit coupling, a narrow gap in r²SCAN+rVV10 of a compound of Sb, Te, Hg or Tl can be too wide as well as too narrow.", "With spin–orbit coupling a gap in r²SCAN+rVV10 is usually too narrow, so it needn't be nearer the real one than the gap without.", "r²SCAN+rVV10 can choose the wrong magnetic order, or give one to a crystal that really has none."], "caution": "Some of these results are doubtful; see the notes after them.", "values": {"refractive_index_at_long_wavelengths": 2.91, "electronic_permittivity": 8.47, "refractive_index_at_589_nm": 3.56, "refractive_index_at_589_nm_by_polarisation": {"along a": 3.45, "along b": 3.43, "along c": 3.81}, "birefringence_at_long_wavelengths": 0.184, "birefringence_at_589_nm": 0.381, "abbe_number": null, "onset_of_direct_absorption_at_1_per_μm_eV": 1.84, "onset_above_band_gap_eV": 0.3, "onset_of_direct_absorption_at_10_per_μm_eV": 2.37, "direct_absorption_at_589_nm_per_μm": 4.6, "efficiency_of_an_ideal_solar_cell_0.5_μm_thick_by_direct_absorption_percent": 21.6}, "structure": {"cell": {"a": 4.552, "b": 15.953, "c": 18.432}, "sites": [["Rb", "4c", 0, 0.0567, 0.25], ["Ag", "4c", 0, 0.3351, 0.25], ["Ag", "8f", 0, 0.4152, 0.528], ["Gd", "8f", 0, 0.1913, 0.5948], ["Te", "4c", 0, 0.7368, 0.25], ["Te", "8f", 0, 0.1734, 0.0728], ["Te", "8f", 0, 0.44, 0.1236]], "relaxed_in": "r²SCAN+rVV10", "starting_structure": "a measured one from the Crystallography Open Database"}, "ground_state": {"method": "r²SCAN+rVV10", "program": "dft", "energy_above_hull_meV_per_atom": 0, "magnetic_order": "antiferromagnetic"}, "notes_on_the_results": {"notes": ["Every transition is moved up by 0.38 eV, which makes the least direct gap 1.54 eV, as in HSE06. That is also its band gap.", "The transition across r²SCAN+rVV10's least direct gap is forbidden or nearly so: its Kane energy 2|p|²/m is under 0.01 eV. The first transition at that point whose mean Kane energy is 1 eV or more lies 0.52 eV higher.", "Some polarisation reaches 1 per μm at 1.77 eV, and at 1.97 eV all of them do, a spread of 0.20 eV. By axis, it is first reached at 1.77 eV along a, 1.95 eV along b and 1.97 eV along c.", "Up to 9 eV, the mean ε₂, smoothed by 0.1 eV, has a peak of 11 at 3.5 eV.", "Light of 589 nm lies above the direct gap, so the index there is the real part of a complex one, which we haven't tested and which can change fast with the wavelength. The mean index rises by 0.4031 from 656 to 486 nm, for an Abbe number of 6.4, which doesn't count, since the crystal absorbs at or near those wavelengths.", "Sunlight (AM1.5G) offers 27.6 mA/cm² above the band gap of 1.54 eV, of which a film 500 nm thick on a mirror, with no reflection at its front, absorbs 19.0. With only the radiative loss of a perfect absorber with that gap, a film's efficiency would be 21.6%.", "Spin–orbit coupling, which is left out, narrows the band gap by an estimated 0.17 eV, and may move the onsets by as much. The absorption at 589 nm could then be much stronger.", "The remaining notes are on the crystal's structure and ground state.", "The ground state's band edges weren't searched for again with spin–orbit coupling, so its gap with that may be too wide."]}, "run_times": {"this_property": ["HSE06 single point with band energies (44 atoms, 4 k-points, bands at 1 k-point, spin-polarised): 80 s on 32 vCPUs (AMD EPYC).", "PBEsol+U single point (44 atoms, 4 k-points, spin-polarised): 44 s on 4 vCPUs (AMD EPYC).", "HSE06 single point (44 atoms, 4 k-points, spin-polarised): 79 s on 32 vCPUs (AMD EPYC).", "r²SCAN+rVV10 single point with independent-particle optics (44 atoms, 48 k-points, 692 bands, k·p interpolation between the k-points, spin-polarised): 6.7 min on 16 vCPUs (AMD EPYC).", "r²SCAN+rVV10 single point with independent-particle optics (44 atoms, 48 k-points, 1 k-point for the optics, 165 empty bands, spin-polarised): 10 min on 16 vCPUs (AMD EPYC).", "Together these used 6.0 vCPU-hours."]}}